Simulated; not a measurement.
{"material": "Ti₂AlN on GaN(000-1)", "family": "contacts to nitride semiconductors", "design": {"semiconductor": "GaN", "face": "(000-1)", "contact": "Ti2AlN"}, "name": "Ti₂AlN on GaN(000-1)", "semiconductor": "GaN", "semiconductor_face": "(000-1)", "contact": "Ti2AlN", "contact_structure": "MAX phase", "contact_space_group": "P6_3/mmc", "spin": "none, so any magnetic order is left out", "terminating_element": null, "segregated_element": null, "method": "Periodic cells of alternating semiconductor and contact, each with two interfaces and its own orientation of the contact, which takes the strain. The learned potential PET-MAD chose each cell's endings and arrangement. Our DFT code then relaxed all but the semiconductor's middle in r²SCAN (PAW, 480 eV). A barrier joins r²SCAN's Fermi level to the bulk's HSE06 band edges through the electrostatic potential in that middle, with spin–orbit coupling in the valence edge. It is the named face's, and the interface energy is the mean of that face's and the opposite one's. The interface energy is against the bulk semiconductor and the strained contact, whose strain energy is the learned potential's, at the chemical potentials given, which are in the middle of any range that is left free, and against the pure element for any added atoms. That with no reservoir has each cell at the potentials that favour it least, of those that the two crystals allow. A relaxation has settled once its forces are under 0.12 eV/Å and the next step promises under 0.03 eV, or once they are under 0.35 eV/Å and two steps have gained under 0.03 eV.", "check_against_measurements": {"summary": "This method failed its comparison with measurements on such contacts. Against published electron barriers of 13 contacts on GaN and AlN, it was 1.16 eV off (root mean square), though studies of n-type and p-type layers differ by more than that among themselves. Within one study, the difference between two contacts was 1.00 eV off, which is worse than the 0.42 eV of predicting none. AlGaN₂, BN, most compounds and interface energies are unchecked. That comparison came before the search was made to favour stoichiometric faces, and a rerun of most of its cases was still worse than predicting none. The calculated gaps of GaN and AlN are 3.15 and 5.61 eV, against a measured 3.43 (Liu et al., MRS Proceedings) and 6.02 (Physical Review B 82, 075208, 2010). So these values are this method's, and aren't known to be a real contact's.", "properties": {}}, "notes": ["on this polar face the barrier is rough, as the potential's slope in the semiconductor's middle is followed in a straight line to the face", "every interface is clean and at 0 K; the search lets the outer 3 to 4 Å of each crystal mix, which for a reactive metal can take up most or all of the contact, as that may be only 11 Å thick", "the search is short and can miss the lowest arrangement, and the barriers have no image lowering or band bending", "the k-mesh is shifted to leave out the zone's centre, so states at a band's very edge aren't sampled; a negative barrier means that the Fermi level lies in the band, and its size is rough", "VASP supplied the band edges' small steps from the k-mesh to the true extrema, and the spin–orbit shift", "the search could add or remove outer atoms, so the element that meets the contact needn't be the one that usually ends this face"], "caution": "Some of these results are doubtful; see the notes after them.", "electron_barrier_eV": -0.1, "hole_barrier_eV": 3.25, "hse06_band_gap_eV": 3.15, "interface_energy_J_per_m2": -1.56, "interface_energy_with_no_reservoir_J_per_m2": 1.88, "values_are": "means over the cells", "cells_without_a_result": 0, "barrier_standard_error_eV": 0.27, "barrier_standard_error_is": "from the 0.27 eV by which such a contact's cells usually scatter", "chemical_potentials_against_the_elements_eV": {"Ga": -0.65, "N": -0.65, "Ti": -1.13, "Al": -2.27}, "cells": [{"contact_face": "(0001)", "contact_strains_percent": [-5.5, -5.5], "area_angstrom2": 61.6, "formula": "Al18Ga55N90Ti55", "electron_barrier_eV": -0.1, "hole_barrier_eV": 3.25, "interface_energy_J_per_m2": -1.56, "rough_electron_barrier_at_the_opposite_face_eV": 0.49, "k_mesh": [4, 4, 1], "largest_force_eV_per_angstrom": 0.052, "relaxation_settled": true, "thickest_mixed_layer_angstrom": 0.6, "contact_atoms": 100, "contact_atoms_over_3.6_angstrom_from_the_semiconductors": 63, "structure_from_the_learned_potential": {"lattice_angstrom": [[6.377, 5.523, 0.0], [-7.971, 2.761, 0.0], [-0.397, -3.311, 40.35]], "species": ["Ti", "Ti", "Ti", "Ti", "Ti", "Ti", "Ti", "Ti", "Ti", "N", "N", "N", "N", "N", "N", "N", "N", "N", "Ti", "Ti", "Ti", "Ti", "Ti", "Ti", "Ti", "Ti", "Ti", "N", "N", "N", "N", "N", "N", "N", "Ti", "Ga", "Ga", "Ga", "Ga", "Ga", "N", "Ga", "N", "N", "N", "N", "N", "N", "Ga", "Ga", "Ga", "Ga", "Ga", "Ga", "Ga", "Ga", "N", "N", "N", "N", "N", "N", "N", "Ga", "Ga", "Ga", "Ga", "Ga", "Ga", "Ga", "N", "N", "N", "N", "N", "N", "N", "Ga", "Ga", "Ga", "Ga", "Ga", "Ga", "Ga", "N", "N", "N", "N", "N", "N", "N", "Ga", "Ga", "Ga", "Ga", "Ga", "Ga", "Ga", "N", "N", "N", "N", "N", "N", "N", "Ga", "Ga", "Ga", "Ga", "Ga", "Ga", "Ga", "N", "N", "N", "N", "N", "N", "N", "Ga", "Ga", "Ga", "Ga", "Ga", "Ga", "Ga", "N", "N", "N", "N", "N", "N", "N", "Ga", "Ga", "Ga", "Ga", "Ga", "Ti", "Ga", "N", "N", "N", "N", "N", "N", "N", "Ti", "Ti", "Ti", "Ti", "Ti", "Ti", "Ti", "Ti", "N", "N", "N", "N", "N", "N", "N", "N", "N", "Ti", "Ti", "Ti", "Ti", "Ti", "Ti", "Ti", "Ti", "Ti", "Al", "Al", "Al", "Al", "Al", "Al", "Al", "Al", "Al", "Ti", "Ti", "Ti", "Ti", "Ti", "Ti", "Ti", "Ti", "Ti", "N", "N", "N", "N", "N", "N", "N", "N", "N", "Ti", "Ti", "Ti", "Ti", "Ti", "Ti", "Ti", "Ti", "Ti", "Al", "Al", "Al", "Al", "Al", "Al", "Al", "Al", "Al"], "cartesian_positions_angstrom": [[3.05, 6.124, -13.797], [0.396, 7.066, -13.767], [-1.178, 2.48, -13.763], [-3.857, 3.403, -13.758], [5.731, 5.208, -13.738], [0.928, 4.285, -13.74], [-1.736, 5.236, -13.738], [1.472, 1.543, -13.697], [3.598, 3.374, -13.699], [-1.716, 0.914, -12.665], [-4.376, 1.849, -12.623], [-2.255, 3.727, -12.563], [2.534, 4.581, -12.538], [-7.028, 2.779, -12.516], [-0.153, 5.527, -12.546], [0.397, 2.752, -12.496], [-2.785, 6.462, -12.484], [-4.9, 4.614, -12.474], [-2.749, 2.154, -11.485], [1.438, 5.802, -11.408], [-1.109, 6.738, -11.256], [-5.42, 3.057, -11.231], [-0.17, 1.215, -11.241], [4.096, 4.948, -11.252], [-0.644, 4.061, -11.254], [-3.29, 4.945, -11.145], [1.967, 3.057, -11.139], [0.59, 7.006, -10.051], [1.366, 1.43, -10.053], [-3.673, 3.289, -9.999], [-1.855, 0.995, -9.997], [3.607, 3.499, -10.05], [0.861, 4.226, -10.03], [-1.683, 5.326, -10.0], [-3.916, 1.477, -9.366], [-6.364, 3.707, -8.209], [-1.57, 6.317, -8.261], [0.142, 3.764, -8.257], [3.202, 3.678, -8.183], [-1.484, 0.938, -8.126], [3.167, 5.568, -7.531], [-3.14, 3.766, -8.142], [-1.55, 8.199, -7.587], [-1.518, 2.81, -7.58], [-4.774, 2.788, -7.451], [1.629, 2.772, -7.474], [-3.196, 5.544, -7.455], [-0.114, 5.448, -7.335], [1.444, 6.412, -7.168], [-4.766, 2.887, -5.448], [-3.193, 5.533, -5.523], [-1.574, 2.755, -5.581], [-0.146, 5.434, -5.385], [0.036, -0.02, -5.58], [1.593, 2.778, -5.544], [3.281, 5.479, -5.479], [-6.392, 3.7, -4.888], [3.187, 3.671, -4.878], [-3.14, 3.695, -4.884], [-1.636, 6.469, -4.854], [-1.553, 0.923, -4.924], [-0.006, 3.628, -4.853], [1.584, 6.44, -5.023], [-6.377, 3.682, -2.917], [3.188, 3.682, -2.917], [-3.188, 3.682, -2.917], [-1.594, 6.443, -2.917], [-1.594, 0.92, -2.917], [0.0, 3.682, -2.917], [1.594, 6.443, -2.917], [-4.783, 2.761, -2.277], [-3.188, 5.522, -2.277], [-1.594, 2.761, -2.277], [0.0, 5.522, -2.277], [0.0, 0.0, -2.277], [1.594, 2.761, -2.277], [3.188, 5.522, -2.277], [-4.783, 2.761, -0.32], [-3.188, 5.522, -0.32], [-1.594, 2.761, -0.32], [0.0, 5.522, -0.32], [0.0, 0.0, -0.32], [1.594, 2.761, -0.32], [3.188, 5.522, -0.32], [-6.377, 3.682, 0.32], [3.188, 3.682, 0.32], [-3.188, 3.682, 0.32], [-1.594, 6.443, 0.32], [-1.594, 0.92, 0.32], [0.0, 3.682, 0.32], [1.594, 6.443, 0.32], [-6.377, 3.682, 2.277], [3.188, 3.682, 2.277], [-3.188, 3.682, 2.277], [-1.594, 6.443, 2.277], [-1.594, 0.92, 2.277], [0.0, 3.682, 2.277], [1.594, 6.443, 2.277], [-4.783, 2.761, 2.917], [-3.188, 5.522, 2.917], [-1.594, 2.761, 2.917], [0.0, 5.522, 2.917], [0.0, 0.0, 2.917], [1.594, 2.761, 2.917], [3.188, 5.522, 2.917], [-4.782, 2.764, 4.852], [-3.19, 5.522, 4.85], [-1.594, 2.769, 4.854], [0.006, 5.525, 4.855], [0.006, 0.004, 4.855], [1.594, 2.762, 4.855], [3.186, 5.529, 4.85], [-6.372, 3.681, 5.532], [3.19, 3.688, 5.508], [-3.193, 3.682, 5.524], [-1.596, 6.443, 5.51], [-1.593, 0.923, 5.509], [0.0, 3.685, 5.52], [1.596, 6.451, 5.53], [3.192, 3.691, 7.425], [-1.598, 6.431, 7.425], [-1.601, 0.927, 7.424], [-3.208, 3.668, 7.452], [0.002, 3.686, 7.448], [1.59, 6.475, 7.462], [-6.343, 3.683, 7.462], [1.614, 2.769, 8.098], [-3.191, 5.522, 8.105], [-0.01, 5.544, 8.106], [-1.604, 2.749, 8.101], [3.19, 5.53, 8.112], [-1.596, 8.281, 8.121], [-4.779, 2.768, 8.2], [-3.226, 5.496, 10.002], [3.185, 5.533, 10.01], [1.597, 2.786, 10.008], [-1.591, 2.794, 10.006], [0.02, 5.527, 10.015], [-1.569, 8.262, 10.072], [-4.757, 2.768, 10.191], [0.004, 3.696, 10.568], [-6.386, 3.715, 10.775], [1.594, 6.432, 10.783], [3.206, 3.717, 10.793], [-3.151, 3.682, 10.801], [-1.547, 0.906, 10.83], [-1.664, 6.412, 10.82], [4.816, 4.686, 12.464], [0.012, 3.746, 12.561], [-2.632, 4.58, 12.664], [-0.523, 6.517, 12.681], [2.035, 5.647, 12.675], [2.66, 2.828, 12.685], [-2.129, 1.921, 12.684], [0.622, 1.032, 12.693], [-3.701, 5.887, 13.772], [3.71, 5.903, 13.781], [-1.581, 7.752, 13.809], [1.617, 4.053, 13.833], [-1.054, 4.995, 13.832], [-0.539, 2.211, 13.829], [-3.178, 3.135, 13.846], [1.065, 6.824, 13.847], [-5.829, 4.063, 13.85], [-4.248, 4.352, 15.01], [-3.718, 1.623, 15.011], [-6.347, 2.525, 15.018], [3.223, 4.37, 15.026], [-2.133, 6.221, 15.033], [-1.065, 0.665, 15.033], [0.536, 5.257, 15.059], [-1.558, 3.457, 15.058], [1.048, 2.543, 15.06], [-0.524, 6.516, 17.322], [4.791, 4.676, 17.331], [-2.648, 4.679, 17.322], [2.137, 5.596, 17.32], [2.666, 2.839, 17.32], [-4.773, 2.837, 17.327], [0.009, 3.757, 17.347], [0.537, 0.995, 17.323], [-2.115, 1.916, 17.323], [-6.369, 2.526, 19.614], [-1.056, 0.686, 19.616], [-2.118, 6.208, 19.616], [-3.712, 1.606, 19.614], [3.196, 4.367, 19.618], [-4.244, 4.368, 19.615], [0.54, 5.29, 19.614], [1.072, 2.525, 19.615], [-1.588, 3.447, 19.614], [-1.587, 7.744, 20.829], [3.727, 5.903, 20.831], [-3.712, 5.904, 20.831], [1.07, 6.824, 20.83], [1.602, 4.062, 20.831], [-5.838, 4.062, 20.831], [-1.055, 4.983, 20.829], [-0.524, 2.222, 20.83], [-3.182, 3.142, 20.83], [-0.524, 6.518, 22.047], [4.791, 4.676, 22.05], [-2.65, 4.677, 22.048], [2.132, 5.598, 22.049], [2.665, 2.834, 22.052], [-4.776, 2.834, 22.046], [0.007, 3.756, 22.048], [0.539, 0.992, 22.048], [-2.119, 1.915, 22.047], [-6.366, 2.524, 24.347], [-1.056, 0.692, 24.327], [-2.109, 6.21, 24.338], [-3.716, 1.613, 24.332], [3.196, 4.374, 24.321], [-4.238, 4.356, 24.329], [0.534, 5.297, 24.333], [1.064, 2.521, 24.317], [-1.589, 3.448, 24.32]]}, "structure_relaxed_in_r2scan": {"lattice_angstrom": [[6.377, 5.523, 0.0], [-7.971, 2.761, 0.0], [-0.505, -3.299, 40.374]], "species": ["Ti", "Ti", "Ti", "Ti", "Ti", "Ti", "Ti", "Ti", "Ti", "N", "N", "N", "N", "N", "N", "N", "N", "N", "Ti", "Ti", "Ti", "Ti", "Ti", "Ti", "Ti", "Ti", "Ti", "N", "N", "N", "N", "N", "N", "N", "Ti", "Ga", "Ga", "Ga", "Ga", "Ga", "N", "Ga", "N", "N", "N", "N", "N", "N", "Ga", "Ga", "Ga", "Ga", "Ga", "Ga", "Ga", "Ga", "N", "N", "N", "N", "N", "N", "N", "Ga", "Ga", "Ga", "Ga", "Ga", "Ga", "Ga", "N", "N", "N", "N", "N", "N", "N", "Ga", "Ga", "Ga", "Ga", "Ga", "Ga", "Ga", "N", "N", "N", "N", "N", "N", "N", "Ga", "Ga", "Ga", "Ga", "Ga", "Ga", "Ga", "N", "N", "N", "N", "N", "N", "N", "Ga", "Ga", "Ga", "Ga", "Ga", "Ga", "Ga", "N", "N", "N", "N", "N", "N", "N", "Ga", "Ga", "Ga", "Ga", "Ga", "Ga", "Ga", "N", "N", "N", "N", "N", "N", "N", "Ga", "Ga", "Ga", "Ga", "Ga", "Ti", "Ga", "N", "N", "N", "N", "N", "N", "N", "Ti", "Ti", "Ti", "Ti", "Ti", "Ti", "Ti", "Ti", "N", "N", "N", "N", "N", "N", "N", "N", "N", "Ti", "Ti", "Ti", "Ti", "Ti", "Ti", "Ti", "Ti", "Ti", "Al", "Al", "Al", "Al", "Al", "Al", "Al", "Al", "Al", "Ti", "Ti", "Ti", "Ti", "Ti", "Ti", "Ti", "Ti", "Ti", "N", "N", "N", "N", "N", "N", "N", "N", "N", "Ti", "Ti", "Ti", "Ti", "Ti", "Ti", "Ti", "Ti", "Ti", "Al", "Al", "Al", "Al", "Al", "Al", "Al", "Al", "Al"], "cartesian_positions_angstrom": [[3.169, 6.098, -13.794], [0.516, 7.049, -13.749], [-1.063, 2.46, -13.787], [-3.754, 3.378, -13.745], [5.857, 5.191, -13.76], [1.041, 4.267, -13.743], [-1.616, 5.232, -13.731], [1.586, 1.526, -13.667], [3.721, 3.359, -13.67], [-1.589, 0.894, -12.648], [-4.245, 1.82, -12.577], [-2.147, 3.719, -12.574], [2.646, 4.557, -12.496], [-6.898, 2.762, -12.487], [-0.032, 5.51, -12.536], [0.501, 2.74, -12.48], [-2.66, 6.46, -12.457], [-4.793, 4.586, -12.431], [-2.595, 2.145, -11.508], [1.564, 5.778, -11.368], [-1.015, 6.714, -11.248], [-5.274, 3.024, -11.182], [-0.037, 1.187, -11.252], [4.216, 4.937, -11.248], [-0.545, 4.036, -11.271], [-3.19, 4.929, -11.162], [2.071, 3.037, -11.13], [0.862, 6.904, -9.888], [1.485, 1.35, -10.032], [-3.51, 3.301, -10.005], [-1.647, 0.955, -9.972], [3.679, 3.5, -10.032], [0.884, 4.109, -9.981], [-1.606, 5.396, -9.975], [-3.522, 1.463, -9.401], [-6.379, 3.754, -8.175], [-1.697, 6.281, -8.232], [0.089, 3.728, -8.236], [3.152, 3.704, -8.206], [-1.437, 0.903, -8.051], [3.075, 5.611, -7.59], [-3.2, 3.754, -8.106], [-1.537, 8.172, -7.518], [-1.555, 2.787, -7.534], [-4.821, 2.8, -7.424], [1.596, 2.79, -7.435], [-3.274, 5.532, -7.42], [-0.208, 5.415, -7.318], [1.117, 6.51, -7.892], [-4.797, 2.785, -5.482], [-3.221, 5.534, -5.5], [-1.591, 2.772, -5.554], [-0.065, 5.486, -5.417], [0.004, -0.028, -5.534], [1.586, 2.772, -5.518], [3.15, 5.541, -5.577], [-6.399, 3.687, -4.864], [3.167, 3.713, -4.872], [-3.188, 3.682, -4.868], [-1.633, 6.447, -4.837], [-1.608, 0.916, -4.92], [-0.015, 3.654, -4.839], [1.562, 6.444, -4.877], [-6.377, 3.682, -2.917], [3.188, 3.682, -2.917], [-3.188, 3.682, -2.917], [-1.594, 6.443, -2.917], [-1.594, 0.92, -2.917], [0.0, 3.682, -2.917], [1.594, 6.443, -2.917], [-4.783, 2.761, -2.277], [-3.188, 5.522, -2.277], [-1.594, 2.761, -2.277], [0.0, 5.522, -2.277], [0.0, 0.0, -2.277], [1.594, 2.761, -2.277], [3.188, 5.522, -2.277], [-4.783, 2.761, -0.32], [-3.188, 5.522, -0.32], [-1.594, 2.761, -0.32], [0.0, 5.522, -0.32], [0.0, 0.0, -0.32], [1.594, 2.761, -0.32], [3.188, 5.522, -0.32], [-6.377, 3.682, 0.32], [3.188, 3.682, 0.32], [-3.188, 3.682, 0.32], [-1.594, 6.443, 0.32], [-1.594, 0.92, 0.32], [0.0, 3.682, 0.32], [1.594, 6.443, 0.32], [-6.377, 3.682, 2.277], [3.188, 3.682, 2.277], [-3.188, 3.682, 2.277], [-1.594, 6.443, 2.277], [-1.594, 0.92, 2.277], [0.0, 3.682, 2.277], [1.594, 6.443, 2.277], [-4.783, 2.761, 2.917], [-3.188, 5.522, 2.917], [-1.594, 2.761, 2.917], [0.0, 5.522, 2.917], [0.0, 0.0, 2.917], [1.594, 2.761, 2.917], [3.188, 5.522, 2.917], [-4.791, 2.764, 4.866], [-3.193, 5.522, 4.865], [-1.6, 2.765, 4.871], [-0.004, 5.524, 4.87], [-0.003, 0.002, 4.869], [1.584, 2.76, 4.871], [3.182, 5.53, 4.867], [-6.381, 3.681, 5.516], [3.184, 3.686, 5.489], [-3.199, 3.682, 5.511], [-1.601, 6.444, 5.504], [-1.598, 0.922, 5.505], [-0.007, 3.686, 5.516], [1.587, 6.45, 5.515], [3.178, 3.686, 7.427], [-1.603, 6.455, 7.452], [-1.595, 0.919, 7.455], [-3.214, 3.671, 7.464], [-0.015, 3.69, 7.475], [1.573, 6.468, 7.471], [-6.382, 3.673, 7.477], [1.6, 2.766, 8.069], [-3.203, 5.528, 8.076], [-0.02, 5.542, 8.104], [-1.618, 2.753, 8.092], [3.174, 5.523, 8.072], [-1.606, 8.282, 8.126], [-4.795, 2.77, 8.157], [-3.244, 5.498, 10.004], [3.149, 5.549, 9.999], [1.592, 2.78, 10.011], [-1.615, 2.794, 10.043], [-0.004, 5.508, 10.068], [-1.609, 8.252, 10.192], [-4.793, 2.781, 10.162], [0.004, 3.669, 10.537], [-6.385, 3.749, 10.757], [1.574, 6.456, 10.736], [3.198, 3.733, 10.759], [-3.201, 3.699, 10.754], [-1.65, 0.909, 10.774], [-1.682, 6.366, 10.82], [4.883, 4.715, 12.458], [0.018, 3.734, 12.592], [-2.626, 4.554, 12.65], [-0.537, 6.527, 12.671], [2.03, 5.675, 12.656], [2.696, 2.81, 12.656], [-2.098, 1.888, 12.661], [0.695, 0.995, 12.708], [-3.662, 5.89, 13.766], [3.734, 5.893, 13.798], [-1.557, 7.748, 13.868], [1.635, 4.055, 13.805], [-1.033, 4.981, 13.825], [-0.495, 2.205, 13.824], [-3.137, 3.12, 13.828], [1.072, 6.821, 13.837], [-5.785, 4.067, 13.861], [-4.205, 4.351, 15.024], [-3.703, 1.614, 15.016], [-6.314, 2.527, 15.046], [3.241, 4.355, 14.992], [-2.095, 6.199, 15.047], [-1.035, 0.683, 15.027], [0.558, 5.262, 15.066], [-1.539, 3.443, 15.065], [1.095, 2.544, 15.069], [-0.498, 6.507, 17.334], [4.813, 4.665, 17.331], [-2.627, 4.668, 17.341], [2.157, 5.586, 17.322], [2.69, 2.826, 17.328], [-4.747, 2.832, 17.331], [0.028, 3.748, 17.351], [0.556, 0.989, 17.335], [-2.1, 1.91, 17.335], [-6.349, 2.52, 19.619], [-1.038, 0.68, 19.62], [-2.098, 6.202, 19.623], [-3.696, 1.599, 19.619], [3.217, 4.362, 19.621], [-4.225, 4.361, 19.621], [0.56, 5.282, 19.622], [1.088, 2.52, 19.622], [-1.568, 3.44, 19.622], [-1.57, 7.736, 20.842], [3.744, 5.894, 20.842], [-3.695, 5.895, 20.84], [1.088, 6.816, 20.841], [1.62, 4.053, 20.842], [-5.82, 4.053, 20.842], [-1.037, 4.974, 20.844], [-0.506, 2.213, 20.843], [-3.166, 3.134, 20.84], [-0.505, 6.509, 22.062], [4.805, 4.666, 22.061], [-2.633, 4.668, 22.063], [2.148, 5.59, 22.062], [2.683, 2.825, 22.061], [-4.76, 2.824, 22.064], [0.024, 3.747, 22.06], [0.556, 0.983, 22.06], [-2.104, 1.907, 22.056], [-6.348, 2.517, 24.371], [-1.045, 0.69, 24.338], [-2.094, 6.202, 24.351], [-3.699, 1.607, 24.354], [3.207, 4.357, 24.341], [-4.222, 4.348, 24.351], [0.54, 5.286, 24.352], [1.079, 2.516, 24.339], [-1.569, 3.439, 24.335]]}}], "notes_on_the_results": {"notes": ["at electron barriers under 0.29 eV the Fermi level is inside r²SCAN's own conduction band, whose electrons may hold the barrier up", "a negative interface energy may mean that the two crystals gain by reacting, or may come from where a free chemical potential was put in its range. The barrier is that of the arrangements found, and another search could give a different one", "the search could add or remove atoms at the chemical potentials given, as if from a reservoir, and the interface energy includes what that gained; had the two crystals been their only source, with pure elements left over, the same cells would give 1.88 J/m², or less if those elements reacted in turn"]}, "run_times": ["structure search with the learned potential PET-MAD (218 atoms): 1,514 s on 16 vCPUs (AMD EPYC).", "r²SCAN relaxation in our DFT code (218 atoms): 437 s on 16 vCPUs (AMD EPYC).", "r²SCAN single point in our DFT code (218 atoms): 2,191 s on 16 vCPUs (AMD EPYC)."]}